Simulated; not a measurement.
{"property": "XPS core-level shifts at a defect", "host": "zinc-blende ZnSe", "formula": "ZnSe", "space_group": "F-43m", "defect": "In on a site of Zn next to a vacancy of Zn", "symbol": "In_Zn–v_Zn(-1)", "charge": -1, "series": ["Core-level shifts of In in zinc-blende ZnSe", "Core-level shifts of the host's atoms around a guest on a site of Zn next to a vacancy of Zn in zinc-blende ZnSe"], "method": "Every value is calculated by DFT, and not measured, in the plane-wave PAW program VASP 6.6.1. The cell has 216 sites, on a lattice from r²SCAN in our DFT code, with one mean-value k-point, a cutoff of 320 eV, a finer grid for the density than usual and the PAW files In_d, Se_GW and Zn. The start is the lowest state of this charge in an earlier search of many sites, shapes and spins, in r²SCAN and HSE06. Its relaxation is in the meta-GGA r²SCAN, as a closed shell. That state's bonds, charges and core levels are used to choose at most three atoms, within 5.5 Å of the defect. On that structure, r²SCAN, the screened hybrid HSE06 and the GGA PBEsol give each one's binding energy as the difference of two total energies (ΔSCF), without and with a whole core hole. Its electron leaves the cell, the valence electrons relax, and the atoms and the other core electrons are held. The hole has no spin, and there is no spin–orbit coupling. Such an energy holds a constant of the PAW file, so only its shift is given, from a reference in the same supercell. Our own code aligns each cell with the perfect one by its far atoms' core levels, and takes out the potential of a charged defect's images, as Kumagai and Oba's point charges (Phys. Rev. B 89, 195205) in the crystal's calculated static permittivity. Bader charges are from critic2, with the smooth valence density summed in the whole density's basins, so they can differ from all-electron ones. The warm-ups start from neutral atoms' density, which in a charged cell draws a harmless warning from VASP's mixer (BRMIX).", "definitions": "A positive shift is to a higher binding energy. It's that between two peaks of one sample, with one Fermi level, in the limit of few defects. A defect that moves the Fermi level also moves all the peaks together, which isn't counted. A charged defect's own potential is counted, with no screening by free carriers or by a nearby defect of the other sign. The initial-state part is from the Kohn–Sham core level in the ground state, and the screening part is the rest, which is negative where the electrons screen the hole better than at the reference. The final state is the one that an SCF with a closed shell reached, and there are no satellites, widths or intensities. Few atoms lie beside a dilute defect, so a shift doesn't show that its peak could be seen. A small v is a vacancy.", "lab_check": "This method missed its lab check, whose mark was a mean miss of 25%. On 36 shifts of a host's atom with one or two known bonds changed, r²SCAN's mean miss was 0.63 eV, or 56% of the measured shifts' mean size (59% in HSE06 and 52% in PBEsol). Of the 34 that were measured at 0.3 eV or more, it gave 33 the right sign and 1 almost no shift, but it gave the smaller shift of Si–H in silicon the wrong sign. All are lines of O, C, Si, Ge or As, so no metal's line was checked, and none was measured at a lone defect in a bulk crystal. They are of the same bond at a surface, at an interface or in a film, where its strain, screening and charge differ. Our shift was too large in 13 of the 14 where our defect was charged (mostly O–H), and too small in 15 of the 22 where it was neutral. On 6 shifts between two forms of a guest, mostly in heavily doped or implanted samples, r²SCAN's mean miss was 2.55 eV (89%), with every sign right. Most of that miss is from two shifts in SiO₂ between forms of opposite charge, which it made about 2.5 times too large.", "known_error": "In our tests in r²SCAN, a cell about twice as large moved 35 shifts at 16 charged defects by a mean 0.02 eV (1.5% of their mean size) and at most 0.08, and 12 shifts at 6 neutral ones by a mean 0.04 eV (6%) and at most 0.15, at a deep defect in silicon. A cutoff of 600 eV with harder PAW files for the light elements moved 20 shifts by a mean 0.01 eV (0.7%). Like atoms' core levels in the perfect cells differ by up to 0.04 eV, and mostly by under 0.01, so a shift of under 0.1 eV means little. Searching 61 defects again, with three times the random moves, found a lower state at 7 of their 183 stable charges (4%).", "lines": [{"line": "In 3d", "atom": "In1", "which": "the defect's own In", "neighbours_in_r²SCAN": "4 Se at 2.53 to 2.62 Å", "Bader_charge_in_r²SCAN_e": 1.11, "against": "the line of In_Zn(+1) in the same crystal", "shift_eV": {"r²SCAN": -0.78, "HSE06": -0.8, "PBEsol": -0.73}, "agreement_between_methods": "The three methods agree on the sign. They span 0.07 eV, or 9% of their mean size.", "parts_in_r²SCAN_eV": {"initial_state": -0.78, "screening": 0.0}, "alignment_and_images_included_in_r²SCAN_eV": -0.51, "reference_sites_in_r²SCAN": [{"neighbours": "4 Se at 2.59 Å", "Bader_charge_e": 1.12}]}, {"line": "Se 3d", "atom": "Se2", "which": "the Se whose bonds the defect changes most, or one of several such, which is on or near a site of its own, 2.2 Å from the nearest part of the defect", "neighbours_in_r²SCAN": "2 Zn at 2.42 Å and 1 In at 2.53 Å", "Bader_charge_in_r²SCAN_e": -0.69, "against": "the line of Se in the perfect crystal", "shift_eV": {"r²SCAN": -0.58, "HSE06": -0.58, "PBEsol": -0.54}, "agreement_between_methods": "The three methods agree on the sign. They span 0.04 eV, or 7% of their mean size.", "parts_in_r²SCAN_eV": {"initial_state": -0.52, "screening": -0.06}, "alignment_and_images_included_in_r²SCAN_eV": -0.23, "reference_sites_in_r²SCAN": [{"neighbours": "4 Zn at 2.45 Å", "Bader_charge_e": -0.8}]}, {"line": "Se 3d", "atom": "Se5", "which": "of the Se at and around the defect, the one with the largest initial-state shift, which is on or near a site of its own, 2.3 Å from the nearest part of the defect", "neighbours_in_r²SCAN": "3 Zn at 2.38 to 2.39 Å", "Bader_charge_in_r²SCAN_e": -0.74, "against": "the line of Se in the perfect crystal", "shift_eV": {"r²SCAN": -1.09, "HSE06": -1.13, "PBEsol": -1.0}, "agreement_between_methods": "The three methods agree on the sign. They span 0.13 eV, or 12% of their mean size.", "parts_in_r²SCAN_eV": {"initial_state": -1.11, "screening": 0.02}, "alignment_and_images_included_in_r²SCAN_eV": -0.22, "reference_sites_in_r²SCAN": [{"neighbours": "4 Zn at 2.45 Å", "Bader_charge_e": -0.8}]}], "structure_in_r²SCAN": {"shape": "One In lies on a 4-fold site of Zn, with 4 Se at 2.53 to 2.62 Å. A 4-fold site of Zn is empty, 3.89 Å from the In.", "largest_force_eV_per_Å": 0.02, "triplet_above_the_closed_shell_at_this_structure_and_k_point_eV": 2.28, "nearest_and_most_shifted_atoms": {"columns": "atom, x, y and z (Å from the defect's middle), Bader charge (e), and initial-state shift (eV; In 3d, Se 3d and Zn 2p) from its own site in the perfect crystal, or for one of the defect's own atoms from its reference", "rows": ["In1 -1.376 -0.031 1.376 +1.11 -0.78", "Se2 0.142 -1.373 -0.142 -0.69 -0.52", "Se3 2.705 1.356 -0.050 -0.73 -1.06", "Se4 0.050 1.356 -2.705 -0.73 -1.06", "Se5 2.706 -1.306 -2.706 -0.74 -1.11", "Se6 0.040 1.526 2.921 -0.80 +0.00", "Se7 -2.921 1.525 -0.040 -0.80 +0.00", "Se8 -2.936 -1.447 2.935 -0.80 +0.12", "Zn9 1.357 -2.788 1.405 +0.79 -0.36", "Zn10 -1.405 -2.788 -1.357 +0.79 -0.36", "Zn11 4.140 2.794 -1.312 +0.79 -0.54", "Zn12 1.312 2.794 -4.141 +0.79 -0.54", "Zn13 4.140 -0.045 -4.140 +0.79 -0.56", "Zn14 -1.383 0.114 -4.155 +0.79 -0.52", "Zn15 4.155 0.114 1.383 +0.79 -0.52", "Zn16 4.154 -2.735 -1.464 +0.79 -0.55", "Zn17 1.464 -2.735 -4.154 +0.79 -0.55"]}, "references": {"In_Zn(+1)": "One In lies on a 4-fold site of Zn, with 4 Se at 2.59 Å."}, "primitive_cell_Å": ["2.8333 -2.8333 0.0000", "-2.8333 0.0000 -2.8333", "2.8333 2.8333 0.0000"], "supercell_matrix": [[-3, 0, 3], [-3, 0, -3], [-3, -6, -3]], "nearest_image_Å": 17}, "run_times": ["r²SCAN relaxation in VASP, with core levels and a triplet's single point, 2 runs (215 to 216 atoms): 1,630 to 2,690 s each on 16 vCPUs (Intel Xeon).", "r²SCAN relaxation of the perfect cell in VASP, with core levels (216 atoms): 1,270 s on 16 vCPUs (AMD EPYC).", "r²SCAN single point in VASP, and its Bader charges in critic2, 3 runs (215 to 216 atoms): 962 to 1,257 s each on 16 vCPUs (AMD EPYC, Intel Xeon).", "r²SCAN single points without a core hole and with each, in VASP, from a semilocal warm-up, 3 runs (215 to 216 atoms): 1,395 to 5,768 s each on 16 vCPUs (AMD EPYC, Intel Xeon).", "HSE06 single point without a core hole, in VASP, from a semilocal warm-up, 3 runs (215 to 216 atoms): 5,813 to 7,541 s each on 16 vCPUs (AMD EPYC, Intel Xeon).", "HSE06 single point with a core hole, in VASP, from a semilocal warm-up, 5 runs (215 to 216 atoms): 4,249 to 6,546 s each on 16 vCPUs (AMD EPYC, Intel Xeon).", "PBEsol single points without a core hole and with each, in VASP, from a semilocal warm-up, 3 runs (215 to 216 atoms): 805 to 1,801 s each on 16 vCPUs (AMD EPYC, Intel Xeon).", "PBEsol single point without a core hole, in VASP, from a semilocal warm-up (216 atoms): 450 s on 16 vCPUs (AMD EPYC)."]}